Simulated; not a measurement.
{"formula": "MgZn3Se4", "space_group": "P-43m", "property": "a dopant's or impurity's charge states, levels and formation energy", "of": {"defect": "Ce on Zn's site"}, "series": ["Guests on Zn's site in MgZn3Se4 (P-43m)", "Ce on Zn's site in different crystals"], "results": {"r²SCAN": {"method": {"name": "r²SCAN supercell at one k-point, searched from several starting structures in PBEsol, corrected for its size, and set against HSE06's band edges, with the energies of the states that are stable or nearly so from a larger supercell of 96 atoms", "program": "VASP 6.6.1 for the supercells and the alignment of the band edges, and our DFT code for the host's permittivities, gap in HSE06 and competing phases, with our own scripts for the search, the relaxations and the size correction", "known_error": "Levels of a 4f shell weren't checked against measurement. In r²SCAN, Eu's lay 1.1 and 2.9 eV nearer the valence band, in two crystals, than an empirical model of spectra puts them. Formation energies were checked only for 8 interstitial 3d metals in Si, and were 0.43 eV (16%) from measured ones on average, and mostly too low.", "formation_energies": "They are VASP's, all lowered by 0.07 eV, which is our DFT code's difference from it on single points at a charge of +1, each with its own elements. That is because VASP's PAW files here are lighter."}, "values": {"host_band_gap_in_HSE06_eV": 2.64, "stable_charges": [1, 0], "further_charges_may_be_stable": true, "transition_levels": [{"charges": "+1/0", "above_valence_band_eV": null, "below_conduction_band_eV": null}], "formation_energy_with_fermi_level_at_valence_band_top_eV": {"+2": -2.96, "+1": -3.08, "0": null}, "formation_energy_with_fermi_level_in_mid_gap_eV": -1.76, "growth_for_these_energies": {"chemical_potentials_from_elements_at_0_K_eV": {"Ce": 0.0, "Zn": 0.0}}, "unpaired_electrons": {"+1": 1}}, "bader_charges": {"method": "Bader's partition of r²SCAN's density in our DFT code, on VASP's structures and spins, in units of e. They are usually much smaller than formal charges.", "by_the_cell's_charge": {"+1": {"guest": 1.82, "atom_that_it_replaces": 0.84, "nearest_neighbours": [{"element": "Se", "count": 4, "mean_charge": -1.14, "in_the_perfect_crystal": -1.04}]}}}, "second_code": {"method": "Our DFT code repeated the stable states in r²SCAN as single points on VASP's structures and spins, with its own PAW files and its own energies of the elements. It then searched each for a lower electronic state, with the spin free and the atoms held. The structures, the band edges, any change in a larger supercell and any hydrogen-like estimate are taken from the first calculation, so those aren't checked.", "formation_energy_from_the_elements_in_mid_gap": {"VASP_eV": -1.69, "dft_eV": -1.76, "difference_as_percent": -4.0}, "search_by_charge": {"+1": "It found no state more than 0.05 eV lower."}}}, "HSE06": {"method": {"name": "HSE06 supercell at one k-point, with the atoms relaxed from where r²SCAN left them after a search in PBEsol, and also from where the other hybrid did, and corrected for its size, with r²SCAN's changes of energy in a larger supercell of 96 atoms", "program": "Our DFT code, after the semilocal runs in VASP 6.6.1, with our own scripts for the search, the relaxations and the size correction", "known_error": "Levels of a 4f shell weren't checked against measurement. In r²SCAN, Eu's lay 1.1 and 2.9 eV nearer the valence band, in two crystals, than an empirical model of spectra puts them."}, "values": {"host_band_gap_eV": 2.64, "stable_charges": [1, 0], "further_charges_may_be_stable": true, "transition_levels": [{"charges": "+1/0", "above_valence_band_eV": null, "below_conduction_band_eV": null}]}}, "DD-RSH-CAM": {"method": {"name": "DD-RSH-CAM supercell at one k-point, with the atoms relaxed from where r²SCAN left them after a search in PBEsol, and also from where the other hybrid did, and corrected for its size, with r²SCAN's changes of energy in a larger supercell of 96 atoms", "program": "Our DFT code, after the semilocal runs in VASP 6.6.1, with our own scripts for the search, the relaxations and the size correction", "known_error": "Levels of a 4f shell weren't checked against measurement. In r²SCAN, Eu's lay 1.1 and 2.9 eV nearer the valence band, in two crystals, than an empirical model of spectra puts them."}, "values": {"host_band_gap_eV": 3.37, "stable_charges": [1, 0], "further_charges_may_be_stable": true, "transition_levels": [{"charges": "+1/0", "above_valence_band_eV": null, "below_conduction_band_eV": null}]}}}, "agreement": "The functionals r²SCAN, HSE06 and DD-RSH-CAM agree that this defect can turn positive (a donor level), and that it is stable at a charge of +1 and 0. A level counts here however deep it is, and needn't dope the crystal. Further charges may be stable in each. No level has a value in two of them. Levels that aren't settled in r²SCAN, HSE06 and DD-RSH-CAM are left out of this comparison, and may differ more. These results aren't independent: the hybrids start from r²SCAN's structures and spins, or from each other's, and try no other charge, and r²SCAN takes HSE06's band edges.", "formation_energy_from_the_elements_in_mid_gap": {"about": "The guest comes from its element at 0 K, and any atom that it replaces returns to its own, so no compound limits their chemical potentials. The Fermi level is in the middle of HSE06's gap, and each method has its own lowest charge there. The elements have r²SCAN's structures and magnetic orders in each method, but for weak moments and moves worth under 0.05 eV, and any change that r²SCAN found in a larger supercell is added in each. Unless it's noted otherwise, the r²SCAN and rev-vdW-DF2 values are VASP's, shifted by our DFT code's difference from it on single points in r²SCAN. The HSE06 value comes from the same code and supercells as its levels, with no dispersion forces. The rev-vdW-DF2 value comes from single points in VASP on r²SCAN's structures and spins, at each charge within 0.5 eV of the lowest in r²SCAN. HSE06's and rev-vdW-DF2's formation energies haven't been checked against measurements.", "r²SCAN": {"program": "VASP, shifted towards our DFT code", "charge": 1, "energy_eV": -1.76}, "HSE06": {"no_value": "It isn't settled in this method."}, "rev-vdW-DF2": {"program": "VASP, shifted towards our DFT code", "charge": 1, "energy_eV": -0.99}, "agreement": {"on_the_sign": "they agree", "spread_eV": 0.77, "spread_as_percent_of_the_mean_size": 56}}, "explaining_quantities": {"about": "These are for the first supercell, and the charges that came out stable, except those whose energy is only an estimate. Each functional relaxes from the last one's structure, and stops once it's predicted to gain under 8 meV more (16 in r²SCAN, after its first step), so distances may be a few hundredths of an Å off its own minimum, or still the last one's. One k-point can split bonds that should be equal, by as much as 6% for a soft centre in a narrow gap, and so a splitting of that size doesn't show a real distortion. A guest's move off its site may be false too. Orbitals are Kohn–Sham ones at the supercell's one k-point, which misses the band edges, and count from that functional's own valence-band top with no correction for the cell's charge, so they aren't transition levels. The nearest atoms needn't all be bonded.", "host_band_edges_on_r²SCAN's_structure_with_the_mean_potentials_aligned": {"r²SCAN": {"valence_band_top_eV": 0.0, "conduction_band_bottom_eV": 2.12}, "HSE06": {"valence_band_top_eV": -0.35, "conduction_band_bottom_eV": 2.29}}, "host_static_permittivity_in_r²SCAN_principal_values": [8.8, 8.8, 8.8], "r²SCAN": {"moments_and_shares": "within VASP's atomic spheres", "nearest_atoms_of_the_replaced_atom_Å": {"Se": [2.46, 2.46, 2.47, 2.47]}, "by_charge": {"+1": {"no_atom_moved_in_this_functional": true, "nearest_atoms_Å": {"Se": [2.81, 2.81, 2.82, 2.82]}, "guest_off_its_site_Å": 0.11, "largest_move_of_a_host_atom_Å": 0.4, "the_cell's_moment_μB": 1, "moment_on_the_guest_μB": 0.96, "highest_filled_orbital": {"eV": 0.53, "percent_on_the_guest": 97}, "lowest_empty_orbital": {"eV": 1.48, "percent_on_the_guest": 100}}}}, "HSE06": {"moments_and_shares": "Hirshfeld's and Voronoi's, in our DFT code", "nearest_atoms_of_the_replaced_atom_Å": {"Se": [2.46, 2.46, 2.47, 2.47]}, "by_charge": {"+1": {"is_settled": false, "nearest_atoms_Å": {"Se": [2.79, 2.8, 2.82, 2.82]}, "guest_off_its_site_Å": 0.1, "largest_move_of_a_host_atom_Å": 0.38, "the_cell's_moment_μB": 1, "moment_on_the_guest_μB": 1.01, "highest_filled_orbital": {"eV": -0.45, "percent_on_the_guest": 1}, "lowest_empty_orbital": {"eV": 3.53, "percent_on_the_guest": 61}}}}, "DD-RSH-CAM": {"moments_and_shares": "Hirshfeld's and Voronoi's, in our DFT code", "nearest_atoms_of_the_replaced_atom_Å": {"Se": [2.47, 2.47, 2.47, 2.47]}, "by_charge": {"+1": {"is_settled": false, "nearest_atoms_Å": {"Se": [2.81, 2.81, 2.81, 2.81]}, "guest_off_its_site_Å": 0.08, "largest_move_of_a_host_atom_Å": 0.38, "the_cell's_moment_μB": 1, "moment_on_the_guest_μB": 1.01, "highest_filled_orbital": {"eV": -0.44, "percent_on_the_guest": 1}, "lowest_empty_orbital": {"eV": 4.21, "percent_on_the_guest": 53}}}}}, "structure": {"host": {"relaxed_in": "r²SCAN", "relaxed_by": "our DFT code", "cell": {"a": 5.738}, "sites": [["Mg", "1a", 0, 0, 0], ["Zn", "3c", 0, 0.5, 0.5], ["Se", "4e", 0.2562, 0.2562, 0.2562]], "starting_structure": "an ordered model of a disordered alloy, made by putting other elements into a structure from the Materials Project or the Crystallography Open Database and relaxing it with the learned potential PET-OMat"}, "defect_in_r²SCAN": {"supercell_vectors_Å": [[-5.738, -5.738, 5.738], [-5.738, 5.738, 5.738], [-5.738, 0.0, -11.475]], "the_16_nearest_atoms_from_the_guest_by_charge_Å": {"+1": [["Se", -1.59, -1.69, 1.58], ["Se", -1.6, 1.58, -1.69], ["Se", 1.75, 1.54, 1.58], ["Se", 1.69, -1.62, -1.57], ["Zn", -2.88, -0.05, 2.91], ["Zn", -2.88, 2.91, -0.04], ["Mg", 0.09, 2.92, 2.93], ["Zn", -2.88, -3.02, -0.06], ["Zn", -2.88, -0.07, -3.02], ["Mg", 0.1, 2.94, -3.0], ["Mg", 0.12, -3.01, 2.93], ["Zn", 3.04, 2.9, -0.03], ["Zn", 3.01, -0.05, -2.95], ["Mg", 0.07, -2.99, -2.98], ["Zn", 3.05, -0.07, 2.93], ["Zn", 3.03, -3.0, -0.01]]}}}, "notes": {"on all the methods": ["Charges from +2 to −4 were calculated, in a supercell of 48 atoms whose images lie 9.9 Å apart. There, at one mean-value k-point, away from Γ, VASP relaxed 74 defect structures with PBEsol, and then, with r²SCAN, the best at each charge that the defect held. A relaxation stops, often at its first step in the second functional, once it is predicted to gain under 4 meV more in the first or 8 meV in the second (16 after its first step), and that gain is counted. One that runs out of steps may have up to 50 meV left. The size correction (after Kumagai and Oba) uses a static permittivity of 8.8. Of the structures in PBEsol, 32 began from random distortions, at charges of +2, +1, 0 and −1. Where PBEsol left other forms near the best there, the lowest few were relaxed in r²SCAN too. Last, ten in PBEsol began from the best structure of a nearby charge. That stage found no clearly lower state that is counted.", "Only the nearest neighbours are listed, so longer bonds may be left out.", "Every value leaves out spin–orbit coupling, which in r²SCAN narrows the host's gap by 0.12 eV (6%).", "The host was relaxed with its symmetry kept. On a coarser k-mesh that both codes took, VASP's gap with the supercell's PAW files differs from our DFT code's in HSE06 by −0.017 eV (−0.7%), and in DD-RSH-CAM by −0.040 eV (−1.2%).", "DD-RSH-CAM's share of exact exchange comes from the electronic permittivity in r²SCAN, and wasn't made self-consistent. Fitted to the screening in the random-phase approximation on r²SCAN's bands, its inverse range is 1.21 Å⁻¹.", "The search can still miss a lower structure. In 91 settled defects of a random sample, twelve further random starting structures at each charge that they held lowered the least energy at some Fermi level by over 0.1 eV in 11, in r²SCAN's first supercell. The median of those falls was 0.4 eV (17% of the gap), and the largest 1.9 eV. Counting unstable charges too, 27 of 424 states fell by over 0.1 eV. This record's values include no such further random structures.", "To scale any error here, 0.1 eV is 3.8% of this crystal's gap in HSE06. The tests and other runs of ours that the methods' notes cite mostly used earlier builds of the programs."], "on r²SCAN": ["Aligned by the mean electrostatic potential, HSE06's valence-band top lies 0.35 eV below r²SCAN's, and its conduction-band bottom 0.17 eV above r²SCAN's, whose gap is 2.12 eV with the supercell's settings. Unless it is said below, a deep level stays put while those edges move, so its depth changes by that edge's shift.", "With r²SCAN, VASP also relaxed the states that are stable or nearly so in a larger supercell, of 96 atoms whose images lie 14.1 Å apart, and corrected them likewise. That changed their energies by −0.11 eV at +2, −0.04 eV at +1 and −0.11 eV at 0. The results include those changes, while the structures are the first cell's. Any other charge takes the change of the nearest one that was repeated. Counting from the valence-band top, the first cell alone gave (+1/0) not settled.", "The level (+1/0) isn't given: a further electron may well be held like the one before it, but this method can't show how deeply. It isn't known whether the defect can turn negative.", "At a charge of +1, with one unpaired electron and 97% of the atoms' spin on one Ce, it has 4 Se at 2.81 Å, where Zn had 4 Se at 2.46 Å.", "At a charge of +2 it or the atoms near it can rearrange, but the best such structure that was found misses being stable by 0.12 eV where it comes nearest: it has 4 Se at 2.70 to 2.87 Å, where Zn had 4 Se at 2.46 Å, and lies 0.6 Å off the site.", "Where Ce has a partly filled d or f shell, its levels are less sure, since r²SCAN misplaces such a shell. Spin–orbit coupling is left out, though it is strong in the f shell of Ce.", "These further numbers aren't settled. By r²SCAN's own states, at +2, +1, 0, −1, −2, −3 and −4, (+1/0) lies 0.09 eV inside the conduction band.", "These numbers aren't settled, and are only for information. With the Fermi level at the valence-band top, the formation energy came out at −0.47 eV or less at a charge of 0. A bound isn't a run's energy, but that of the next charge with a weakly bound carrier added.", "With the Fermi level at the valence-band top, the formation energy is 2.49 eV at a charge of −1, 6.21 eV at −2, 9.20 eV at −3 and 13.45 eV at −4. By these runs those charges are never stable, and in a larger cell the defect may not keep them.", "HSE06 often makes so wide a gap too narrow, by a few tenths of an eV or, in the widest, by over 2 eV, so levels may lie further from one edge or both than is given, and one just inside the true gap may be missed. The edges' error also passes into the formation energies of charged states, and of those with a shallow or localised carrier.", "The formation energies count from the elements at 0 K, and not from a real growth, since a compound that limits that is held out so that predictions can be checked on it. So they don't tell how readily the defect forms, and may be below zero."], "on HSE06": ["Our DFT code then relaxed the perfect cell and eight of the defect's structures in HSE06, on the same lattice. The perfect cell's atoms hardly moved. The valence-band top and the gap of 2.64 eV are HSE06's by our DFT code for the crystal's own cell, whose atoms were relaxed likewise, but on a k-mesh and with its symmetry kept. That hardly changed the gap.", "At each structure's end our DFT code searched for a lower electronic state, with the net spin free. The atoms were held in that search, so it can miss a state that is lower only once they have moved. For the states that count it found none more than 0.03 eV lower.", "At a charge of 0 the defect was also relaxed from the structure and spin that it has in DD-RSH-CAM, which gave no clearly lower state that it holds tightly.", "With r²SCAN, VASP also relaxed the states that are stable or nearly so in a larger supercell, of 96 atoms whose images lie 14.1 Å apart, and corrected them likewise. That changed their energies by −0.11 eV at +2, −0.04 eV at +1 and −0.11 eV at 0. HSE06 wasn't run in that cell, and its energies at those charges are given the same changes. Any other charge takes the change of the nearest one that was repeated.", "As the Fermi level rises through the gap, the defect's charge goes from +1 to 0. (+1/0) isn't settled: at a charge of 0, a further electron may well be held like the one before it, but this method can't show by how much. It isn't known whether the defect can turn negative.", "Counting from the valence-band top, the study from r²SCAN's energies, in the same gap, has (+1/0) not settled.", "At a charge of +1, with one unpaired electron and 99% of the atoms' spin on one Ce, it has 4 Se at 2.79 to 2.82 Å, where Zn had 4 Se at 2.46 Å.", "The defect's own relaxation in HSE06 gained 0.12 eV at +2, 0.00 eV at +1, 0.15 eV at 0, 0.03 eV at −1, 0.05 eV at −2, 0.03 eV at −3 and 0.16 eV at −4.", "Where Ce has a partly filled d or f shell, its levels are less sure, since its starting structures and spins come from semilocal functionals, and a hybrid too can misplace such a shell. Spin–orbit coupling is left out, though it is strong in the f shell of Ce.", "These further numbers aren't settled. By HSE06's own states, at +2, +1, 0, −1, −2, −3 and −4, (+1/0) lies 0.33 eV inside the conduction band.", "HSE06 often makes so wide a gap too narrow, by a few tenths of an eV or, in the widest, by over 2 eV, so levels may lie further from one edge or both than is given, and one just inside the true gap may be missed."], "on DD-RSH-CAM": ["Our DFT code then relaxed the perfect cell and eight of the defect's structures in DD-RSH-CAM, on the same lattice. The perfect cell's atoms moved by up to 0.02 Å, which gained 0.03 eV, and the defect's structures were given the same moves beforehand. The valence-band top and the gap of 3.37 eV are DD-RSH-CAM's by our DFT code for the crystal's own cell, whose atoms were relaxed likewise, but on a k-mesh and with its symmetry kept. That widened the gap by 0.01 eV. DD-RSH-CAM's share of exact exchange falls from 100% at short range to 17% at long range, which is the inverse of the crystal's electronic permittivity, and is half way between at 0.4 Å.", "At each structure's end our DFT code searched for a lower electronic state, with the net spin free. The atoms were held in that search, so it can miss a state that is lower only once they have moved. For the states that count it found none more than 0.03 eV lower.", "At a charge of 0 the defect was also relaxed from the structure and spin that it has in HSE06, which gave the state that counts, whose gain on relaxing is from there.", "With r²SCAN, VASP also relaxed the states that are stable or nearly so in a larger supercell, of 96 atoms whose images lie 14.1 Å apart, and corrected them likewise. That changed their energies by −0.11 eV at +2, −0.04 eV at +1 and −0.11 eV at 0. DD-RSH-CAM wasn't run in that cell, and its energies at those charges are given the same changes. Any other charge takes the change of the nearest one that was repeated.", "As the Fermi level rises through the gap, the defect's charge goes from +1 to 0. (+1/0) isn't settled: at a charge of 0, a further electron may well be held like the one before it, but this method can't show by how much. It isn't known whether the defect can turn negative.", "Counting from the valence-band top, the study from r²SCAN's energies, in HSE06's gap of 2.6 eV, has (+1/0) not settled.", "At a charge of +1, with one unpaired electron and 99% of the atoms' spin on one Ce, it has 4 Se at 2.81 Å, where Zn had 4 Se at 2.47 Å.", "The defect's own relaxation in DD-RSH-CAM gained 0.27 eV at +2, 0.01 eV at +1, 0.02 eV at 0, 0.06 eV at −1, 0.07 eV at −2, 0.11 eV at −3 and 0.34 eV at −4.", "Where Ce has a partly filled d or f shell, its levels are less sure, since its starting structures and spins come from semilocal functionals, and a hybrid too can misplace such a shell. Spin–orbit coupling is left out, though it is strong in the f shell of Ce.", "These further numbers aren't settled. By DD-RSH-CAM's own states, at +2, +1, 0, −1, −2, −3 and −4, (+1/0) lies 0.02 eV inside the conduction band."]}, "run_times": ["HSE06 single point, with a search for lower states, in our DFT code (48 atoms): 113 s on 8 vCPUs (AMD EPYC).", "HSE06 relaxation, with a search for lower states, in our DFT code, 10 runs (48 atoms): 54 to 2,469 s each on 8 vCPUs (AMD EPYC, Intel Xeon).", "HSE06 band edges of the host in our DFT code (8 atoms): 8 s on 16 vCPUs (AMD EPYC).", "HSE06 relaxation of the host's own cell in our DFT code (8 atoms): 14 s on 8 vCPUs (AMD EPYC).", "HSE06 band edges of the host in our DFT code (8 atoms): 13 s on 8 vCPUs (AMD EPYC).", "DD-RSH-CAM single point, with a search for lower states, in our DFT code (48 atoms): 151 s on 8 vCPUs (AMD EPYC).", "DD-RSH-CAM relaxation, with a search for lower states, in our DFT code, 10 runs (48 atoms): 108 to 3,494 s each on 8 vCPUs (AMD EPYC, Intel Xeon).", "DD-RSH-CAM band edges of the host in our DFT code (8 atoms): 13 s on 16 vCPUs (AMD EPYC).", "DD-RSH-CAM relaxation of the host's own cell in our DFT code (8 atoms): 32 s on 8 vCPUs (Intel Xeon).", "DD-RSH-CAM band edges of the host in our DFT code (8 atoms): 18 s on 8 vCPUs (Intel Xeon).", "HSE06 single point of a reference in our DFT code, 2 runs (1 to 2 atoms): 15 s each on 8 vCPUs (AMD EPYC).", "r²SCAN single point, with a search for lower states, in our DFT code, 2 runs (48 atoms): 40 to 176 s each on 8 vCPUs (AMD EPYC).", "r²SCAN single point of a reference in our DFT code, 2 runs (1 to 2 atoms): 4 to 6 s each on 8 vCPUs (AMD EPYC)."]}